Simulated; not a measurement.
{"formula": "Y5ScAg4", "space_group": "P4/mmm", "property": "relaxed structure and formation energy", "method": {"name": "r²SCAN", "program": "dft", "known_error": "On alloys and other crystals with few anions or none in our tests, it missed measured formation enthalpies by 0.05 eV per atom and volumes by 1.5% on average. Its competing phases and elements may have used any of our builds. Put on one zero, their energies agreed within 0.13 meV per atom in nine of ten, but about one magnetic run in fifty ended in another state."}, "notes": ["A learned potential took the relaxation's first steps, and DFT finished it. No distortion of lower symmetry was looked for, except any that an order of spins or orbitals brings, so the crystal may be unstable against one.", "The hull is built from a list of measured and predicted phases of these elements, in the same method. Most of those were relaxed by a learned potential and then loosely by DFT, which in a few left the potential's cell as it was.", "In our tests the cohesive energies of 22 transition metals missed by 0.4 eV per atom on average, and a compound carries its elements' errors in proportion.", "The states at the Fermi level are averaged over about 0.1 eV.", "A label such as Y1 counts that element's sites, in the structure's order.", "The formation energy is relative to hcp Y (ferromagnetic in r²SCAN, unlike the real metal; the moments lower that metal by about 40 meV per Y atom), hcp Sc (ferromagnetic in r²SCAN, unlike the real metal; the moments lower that metal by about 40 meV per Sc atom) and fcc Ag.", "Our list of phases has no other structure of this formula, so none was compared.", "r²SCAN can give a metal moments that are too large, or that the real one lacks, and can choose the wrong order."], "values": {"formation_energy_eV_per_atom": -0.237, "energy_above_hull_meV_per_atom": 24, "cohesive_energy_eV_per_atom": 3.85, "band_gap_eV": 0.0, "states_at_fermi_level_per_eV_per_atom": 0.72, "unenhanced_sommerfeld_coefficient_mJ_per_K2_per_mol_of_atoms": 1.7, "density_g_per_cm3": 6.1, "volume_Å3_per_atom": 25.07, "magnetic_order": "antiferromagnetic", "kind_of_order_is_decided_in_this_method": true, "net_moment_μB_per_formula_unit": 0.0, "dimensions_of_bonding": 3, "is_polar": false, "nearest_neighbours_Å": {"Y–Ag": 3.12, "Y–Sc": 3.47}, "neighbours": {"Y1": "8 Ag at 3.12 Å and 6 Y (4 at 3.60 and 2 at 3.66 Å)", "Y2": "8 Ag (4 at 3.14 and 4 at 3.15 Å) and 6 Y (4 at 3.60, 1 at 3.66 and 1 at 3.67 Å)", "Y3": "4 Ag at 3.12 Å, 4 Sc at 3.47 Å and 5 Y (4 at 3.60 and 1 at 3.67 Å)", "Sc": "8 Y at 3.47 Å and 4 Sc at 3.60 Å [cuboctahedron]", "Ag1": "8 Y (4 at 3.12 and 4 at 3.14 Å) and 6 Ag (4 at 3.60, 1 at 3.63 and 1 at 3.71 Å)", "Ag2": "8 Y (4 at 3.12 and 4 at 3.15 Å) and 4 Ag at 3.60 Å"}, "lowest_mixture_of_other_formulas": [{"formula": "YAg", "space_group": "Pm-3m", "share_of_atoms": 0.6, "formation_energy_eV_per_atom": -0.323, "structure_is_from": "the Materials Project"}, {"formula": "Y2Ag", "space_group": "Pnma", "share_of_atoms": 0.3, "formation_energy_eV_per_atom": -0.221, "structure_is_by_analogy": true}, {"formula": "Sc", "share_of_atoms": 0.1}], "energy_above_that_mixture_meV_per_atom": 24}, "structure": {"cell": {"a": 3.596, "c": 19.387}, "sites": [["Y", "1a", 0, 0, 0], ["Y", "2g", 0, 0, 0.1889], ["Y", "2g", 0, 0, 0.3781], ["Sc", "1d", 0.5, 0.5, 0.5], ["Ag", "2h", 0.5, 0.5, 0.0936], ["Ag", "2h", 0.5, 0.5, 0.2852]], "relaxed_in": "r²SCAN", "before_relaxation": {"source": "a calculated one from the Alexandria database", "space_group": "P4/mmm", "cell": {"a": 3.612, "c": 19.251}, "sites": [["Y", "1a", 0, 0, 0], ["Y", "2g", 0, 0, 0.1925], ["Y", "2g", 0, 0, 0.3846], ["Sc", "1d", 0.5, 0.5, 0.5], ["Ag", "2h", 0.5, 0.5, 0.0954], ["Ag", "2h", 0.5, 0.5, 0.289]]}}, "run_times": {"relaxation_and_ground_state": ["The learned potential PET-MAD, first guess at the structure, which DFT may not use (10 atoms): 18 s on 4 vCPUs (AMD EPYC).", "r²SCAN single point, 6 runs (10 atoms): from 14 s (128 k-points, light settings) to 41 s (162 k-points, spin-polarised, light settings) on 4 vCPUs (AMD EPYC), summing to 2.9 min.", "r²SCAN single point, 5 runs (spin-polarised): from 20 s (20 atoms, 64 k-points, light settings) to 46 s (20 atoms, 196 k-points) on 16 vCPUs, summing to 2.5 min.", "r²SCAN relaxation, 2 runs (spin-polarised, 4 steps): 17 s (10 atoms, 144 k-points) and 1.8 min (20 atoms, 196 k-points) on 16 vCPUs (AMD EPYC).", "r²SCAN single point (20 atoms, 64 k-points, spin-polarised, light settings): 88 s on 4 vCPUs (AMD EPYC).", "r²SCAN single point (20 atoms, 81 k-points, spin-polarised, light settings): 31 s on 16 vCPUs (AMD EPYC).", "r²SCAN single point with band energies (20 atoms, 196 k-points, bands at 86 k-points, spin-polarised): 78 s on 16 vCPUs (AMD EPYC).", "Together these used 2.0 vCPU-hours."]}}